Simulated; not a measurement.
{"formula": "Sc3Co2In3", "space_group": "P-62m", "property": "relaxed structure and formation energy", "method": {"name": "r²SCAN", "program": "dft", "known_error": "On magnetic metals in our tests, it missed measured formation enthalpies by 0.08 eV per atom and volumes by 2% on average. Its competing phases and elements may have used any of our builds. Put on one zero, their energies agreed within 0.13 meV per atom in nine of ten, but about one magnetic run in fifty ended in another state."}, "notes": ["A learned potential took the relaxation's first steps, and DFT finished it. No distortion of lower symmetry was looked for, except any that an order of spins or orbitals brings, so the crystal may be unstable against one.", "The hull is built from a list of measured and predicted phases of these elements, in the same method. Most of those were relaxed by a learned potential and then loosely by DFT, which in a few left the potential's cell as it was.", "In our tests the cohesive energies of 22 transition metals missed by 0.4 eV per atom on average, and a compound carries its elements' errors in proportion.", "The states at the Fermi level are averaged over about 0.1 eV.", "The formation energy is relative to hcp Sc (ferromagnetic in r²SCAN, unlike the real metal; the moments lower that metal by about 40 meV per Sc atom), ferromagnetic fcc Co (lower in r²SCAN than its usual form) and tetragonal In.", "Our list of phases has no other structure of this formula, so none was compared.", "r²SCAN puts the magnetic metals Cr, Fe and Co too low in energy beside many of their compounds, so one that has been made can seem unstable, most of all where that element is among its competing phases. In our tests, the formation energies of CoSb, Co₂P, Zr₂Co, HfCo₂, FeGe, FeSi and Cr₃Si lay about 0.1 to 0.2 eV per atom above measured ones, but those of Pt's alloys with Cr or Fe (CrPt₃, FePt, FePt₃ and Fe₃Pt) lay about as far below.", "r²SCAN can give a metal moments that are too large, or that the real one lacks, and can choose the wrong order."], "caution": "Some of these results are doubtful; see the notes after them.", "structure": {"cell": {"a": 7.264, "c": 3.362}, "sites": [["Sc", "3f", 0.4189, 0, 0], ["Co", "2d", "1/3", "2/3", 0.5], ["In", "3g", 0.7586, 0, 0.5]], "relaxed_in": "r²SCAN", "before_relaxation": {"source": "a calculated one from the Alexandria database", "space_group": "P-62m", "cell": {"a": 7.247, "c": 3.348}, "sites": [["Sc", "3f", 0.4219, 0, 0], ["Co", "2d", "1/3", "2/3", 0.5], ["In", "3g", 0.7588, 0, 0.5]]}}, "values": {"formation_energy_eV_per_atom": -0.367, "energy_above_hull_meV_per_atom": 58, "cohesive_energy_eV_per_atom": 3.96, "band_gap_eV": 0.0, "states_at_fermi_level_per_eV_per_atom": 0.56, "unenhanced_sommerfeld_coefficient_mJ_per_K2_per_mol_of_atoms": 1.33, "density_g_per_cm3": 6.45, "volume_Å3_per_atom": 19.2, "magnetic_order": "antiferromagnetic", "kind_of_order_is_decided_in_this_method": true, "net_moment_μB_per_formula_unit": 0.0, "dimensions_of_bonding": 3, "is_polar": false, "nearest_neighbours_Å": {"Sc–Co": 2.75, "Co–In": 2.82}, "neighbours": {"Sc": "4 Co at 2.75 Å, 6 In (2 at 2.99 and 4 at 3.13 Å) and 2 Sc at 3.36 Å", "Co": "6 Sc at 2.75 Å and 3 In at 2.82 Å", "In": "2 Co at 2.82 Å, 6 Sc (2 at 2.99 and 4 at 3.13 Å) and 4 In (2 at 3.04 and 2 at 3.36 Å)"}, "shortest_distances_of_other_pairs_Å": {"Co–Co": 3.36}, "lowest_mixture_of_other_formulas": [{"formula": "Sc11Co4In9", "space_group": "Cmmm", "share_of_atoms": 0.474, "formation_energy_eV_per_atom": -0.494, "structure_is_from": "Alexandria"}, {"formula": "Sc4Co2In5", "space_group": "P2/m", "share_of_atoms": 0.434, "formation_energy_eV_per_atom": -0.44, "structure_is_from": "OQMD"}, {"formula": "Co", "share_of_atoms": 0.092}], "energy_above_that_mixture_meV_per_atom": 58}, "notes_on_the_results": {"notes": ["The pattern of the opposed spins is in doubt, since the order that was lowest in rougher runs seems to lack a change of structure by which the ground state gained.", "In its magnetic order, a distortion strains the crystal by up to 0.5% and shifts atoms by up to 0.10 Å, which is averaged out in the structure that is given."]}, "run_times": {"relaxation_and_ground_state": ["The learned potential PET-OMat, first guess at the structure, which DFT may not use (8 atoms): 9 s on 4 vCPUs (AMD EPYC).", "r²SCAN single point, 5 runs (8 atoms): from 11 s (432 k-points, light settings) to 37 s (735 k-points, spin-polarised) on 4 vCPUs (AMD EPYC), summing to 1.8 min.", "r²SCAN single point, 14 runs (spin-polarised): from 16 s (8 atoms, 720 k-points) to 43 s (16 atoms, 360 k-points) on 16 vCPUs (AMD EPYC), summing to 6.2 min.", "r²SCAN relaxation, 8 runs (spin-polarised): from 7 s (8 atoms, 275 k-points, 4 steps) to 60 s (16 atoms, 360 k-points, 5 steps) on 16 vCPUs (AMD EPYC), summing to 4.3 min.", "r²SCAN single point with band energies (16 atoms, 360 k-points, bands at 150 k-points, spin-polarised): 77 s on 16 vCPUs (AMD EPYC).", "Together these used 3.3 vCPU-hours."]}}